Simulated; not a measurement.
{"formula": "Ca2SiSe4", "space_group": "Pnma", "property": "point defect", "of": {"defect": "F on Se's site", "site": ["Se", "4c", 0.4085, 0.25, 0.2464]}, "method": {"name": "HSE06 supercell at one k-point, with the atoms held where r²SCAN+rVV10 left them after a search in PBEsol, and corrected for its size", "program": "VASP 6.6.1, with our DFT code for the band gap and the permittivities, and pydefect 0.10.1 for the correction"}, "notes": ["Only the nearest neighbours are listed, so longer bonds may be left out.", "The remaining notes are on the crystal's structure and ground state.", "The gap in r²SCAN+rVV10 is typically 20 to 30% too narrow, by our tests."], "caution": "Some of these results are doubtful; see the notes after them.", "structure": {"cell": {"a": 14.038, "b": 8.527, "c": 6.521}, "sites": [["Ca", "4a", 0, 0, 0], ["Ca", "4c", 0.2275, 0.25, 0.4767], ["Si", "4c", 0.4074, 0.25, 0.9005], ["Se", "4c", 0.0586, 0.25, 0.7297], ["Se", "4c", 0.4085, 0.25, 0.2464], ["Se", "8d", 0.1702, 0.5399, 0.2606]], "relaxed_in": "r²SCAN+rVV10", "starting_structure": "a calculated one from the Materials Project"}, "values": {"host_band_gap_eV": 3.46, "stable_charges": [1, -1], "transition_levels": [{"charges": "+1/-1", "above_valence_band_eV": 2.19, "below_conduction_band_eV": 1.26}]}, "ground_state": {"method": "r²SCAN+rVV10", "program": "our DFT code", "energy_above_hull_meV_per_atom": 8, "magnetic_order": "none"}, "notes_on_the_results": {"notes": ["Charges from +1 to −1 were calculated, in a supercell of 56 atoms whose images lie 10.7 Å apart. There, at one mean-value k-point, away from Γ, VASP relaxed twelve defect structures with PBEsol, and then, with r²SCAN+rVV10, the best at each charge that the defect held. A relaxation stops, often at its first step in the second functional, once it is predicted to gain under 4 meV more in the first or 8 meV in the second, and that gain is counted. One that runs out of steps may have up to 50 meV left. The size correction (after Kumagai and Oba) uses a static permittivity of 7.8 to 8.6 by axis. Of three sites it is on the one that is lowest at a charge of +1, by 0.01 and 0.06 eV in PBEsol. Its other charges were started only there, and on another site its levels may differ.", "VASP then ran HSE06 on three of the defect's structures and on the perfect cell, with the atoms held. Those are the states that were stable in r²SCAN or might become so, and the hybrid hasn't tested any other charge. The valence-band top is the perfect cell's highest level, moved by r²SCAN's step from its k-point to the true top, and the gap of 3.5 eV is HSE06's by our DFT code.", "As the Fermi level rises through the gap, the defect's charge goes from +1 to −1. (+1/−1) lies 2.19 eV above the valence-band top and 1.26 eV below the conduction-band bottom. It takes more than one electron at once (negative U), and there the charge 0 lies 0.19 eV higher.", "Counting from the valence-band top, the study from r²SCAN+rVV10's energies, in the same gap, has (+1/−1) at 2.01 eV.", "At a charge of +1, it has 1 Si at 1.64 Å, where Se had 1 Si at 2.26 Å and 3 Ca at 2.95 to 2.99 Å (of which 3 Ca are now 3.37 to 3.78 Å away), and lies 0.7 Å off the site. At a charge of −1, it has 3 Ca at 2.29 Å, where Se had 1 Si at 2.26 Å and 3 Ca at 2.95 to 2.99 Å (of which 1 Si is now 3.17 Å away), and lies 1.1 Å off the site.", "HSE06 often makes so wide a gap too narrow, by a few tenths of an eV or, in the widest, by over 2 eV, so levels may lie further from one edge or both than is given, and one just inside the true gap may be missed.", "The remaining notes are on the crystal's structure and ground state.", "Learned potentials relaxed some other structures of this formula and put them higher, and DFT didn't calculate them, so one may still be lower."], "on_the_method": {"known_error": "Twenty donors' levels were 0.13 eV from measured ones on average, but the eight deeper than 0.1 eV were 0.3 off and the worst 1.2."}}, "run_times": {"this_property": ["Our DFT code, r²SCAN single point (28 atoms, 12 k-points): 21 s on 4 vCPUs (AMD EPYC).", "Our DFT code, r²SCAN single point (28 atoms, 48 k-points): 18 s on 16 vCPUs (AMD EPYC).", "Our DFT code, r²SCAN single point with band energies, 3 runs (28 atoms, 12 k-points): from 12 s (bands at 12 k-points) to 42 s (bands at 80 k-points) on 16 vCPUs (AMD EPYC), summing to 78 s.", "Our DFT code, HSE06 single point with band energies (28 atoms, 18 k-points, bands at 3 k-points): 4.7 min on 32 vCPUs (AMD EPYC).", "Our DFT code, r²SCAN single point with band energies (28 atoms, 30 k-points, bands at 4 k-points): 15 s on 16 vCPUs (AMD EPYC).", "Our DFT code, r²SCAN DFPT Γ-point phonons, permittivity and Born charges with their ground state (28 atoms, 24 k-points, further k-points of its own for the field's response): 3.1 min on 16 vCPUs (AMD EPYC).", "pydefect, finite-size charge corrections, 13 runs: 2 to 3 s each on 4 vCPUs (AMD EPYC), summing to 38 s.", "Its runs, timed or not, include those on the perfect crystal, and the semilocal search for the defect's structures."]}}